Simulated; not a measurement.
{"fragment": "AlH(CH3)", "formula": "AlCH4", "covered_by": "iPr-amd*, 2 in the cell, or 1.2 a nm²", "abbreviations": {"iPr-amd": "N,N'-diisopropylacetamidinate, C8H17N2"}, "face": "NiAl(110)", "about": "Part of a network of reactions for the thermal atomic layer deposition of NiAl on itself. The slab was cut from the crystal at rev-vdW-DF2's lattice (a = 2.881 Å), and is 6.2 Å thick, with its lowest 50% of atoms held and Al and Ni outermost. In rev-vdW-DF2 it had the lowest surface energy of 8 endings of 5 low-index faces that aren't polar, each in its smallest cell, at chemical potentials midway between those of the film's equilibria with its two neighbouring solids. In rev-vdW-DF2's tests of this slab with Cl, CO and an adatom, a finer k-mesh than the energies' moved an energy of adsorption by up to 0.02 eV (1.2%), a wider cell (where the site was the same) by 0.01 eV (1.1%), and more held layers by 0.04 eV (2.9%), where the percentages are of those energies' mean size.", "method": "Plane-wave PAW DFT in our DFT code. rev-vdW-DF2 made the structures and vibrations, from starts that learned potentials proposed, and r²SCAN+rVV10, optB88-vdW and RPBE are single points on those structures. optB88-vdW is close kin to rev-vdW-DF2, so their agreement shows little. RPBE has no dispersion, so it binds large fragments too weakly, to the slab and to each other. A star marks what is adsorbed. Energies are electronic, with no zero-point energy unless they say so. PET-MAD ran with D3 dispersion. The slab is Al56Ni56, with its lowest 56 atoms held, in a cell of 1.64 nm² by 25 Å, with a dipole correction. Its k-mesh is 2×2 shifted for structures and 3×3 for energies, which are extrapolated from a Gaussian smearing of 0.2 eV. Each energy had a search for lower electronic states. rev-vdW-DF2's also tested for a magnet, and the other methods have spin only where it found one. In a bond or a structure the slab's atoms are marked (s) and the layer's (l), and z is from the slab's highest atom under the layer alone. Atoms count as bonded within 1.22 times the sum of their covalent radii plus 0.1 Å, and hollows of different stacking aren't told apart. Wavenumbers are with the slab held still, so by the reduced mass the stretch of a bond to one of its atoms is too low, by up to about half where that atom is much the lighter. The layer is held still too, so the stretch of a heavy atom's bond to one of its light atoms can be several times too low. The layer's copies are spectators, and whatever the equation names is added to them. Every structure has that same count, which stay whole on the slab but are arranged anew, and its energy is taken against the layer alone, as its own search arranged it, which needn't be the lowest way. What is added can squeeze the spectators into the rest of a small cell, which can cost more than on a wide face at this coverage. Only a metal atom that is added, bare or in a complex, may bond to spectators, and not if one of its ligands is their like. Any other bond to one counts as another species, and so as another step. Whether such a layer would form, or last at a process's temperature, isn't tested here.", "the_layer_alone_in_rev-vdW-DF2": {"copies_by_their_bonds": {"N to 1 Al (×2)": 2}}, "known_errors": ["Against 9 binding energies of H, O and small molecules on Ru, Rh and Ir, derived from measurements, the mean absolute error was 0.33 eV (29% of the mean size) in rev-vdW-DF2, 0.49 (43%) in r²SCAN+rVV10, 0.33 (29%) in optB88-vdW and 0.29 (25%) in RPBE. In rev-vdW-DF2, all of them were too strong. RPBE's error is mostly that of NH₃ and two alkanes, which it binds too weakly or not at all. In rev-vdW-DF2, 7 differences between them of over 0.2 eV (0.61 on average) were 25% off, and 100% had the right sign. So rev-vdW-DF2 missed our pass mark (0.2 eV and 25%, with differences under 50% off and 85% right in sign). Trends between faces are barely tested. No measured case had a halogen, a precursor or a large ligand, or was on Mo or a compound.", "In all 26 whole reactions that were checked against tabulated enthalpies (of metal halides, carbonyls and RuO₄), all four methods put the way from the gaseous precursor to the film too far uphill, by a mean 1.6 to 1.9 eV a molecule (47% to 57% of the mean size). Their spread doesn't show this error, and how it's shared among the steps is unknown.", "That check is of clean faces. Among spectators only two values were checked, water's binding among O on Ru and CO's barrier to burning among O on Rh (with 0.44 of a layer, against the measured 0.5), and the mean absolute error was 0.18 eV (20% of the mean size) in rev-vdW-DF2, 0.33 (37%) in r²SCAN+rVV10, 0.18 (21%) in optB88-vdW and 0.27 (30%) in RPBE. These are too few for a pass.", "A lower arrangement may exist. A fragment that is no step's reactant has seldom had such a start.", "Of 161 random states and tops on covered faces, a search twice as long from another seed found one lower by over 0.1 eV for 29 (18%), by 1.12 eV at most, and only a higher one for 25. It found one for 1 of the 2 that had none.", "In 14 random cases with no spin in the narrower cells, VASP's r²SCAN+rVV10 gave the saddles' heights over their two ends within 0.008 eV of this program's on average (1.0% of their mean size), and 0.04 eV at worst."], "search": "The learned potential PET-MAD relaxed 70 starts, and then 32 changes to the lowest. Some were set aside, as it broke up (5 starts). Another learned potential relaxed the lowest again. DFT relaxed 4 of the proposed structures.", "reaction": "Al(solid) + CH4(g) → AlH(CH3)*", "its_energy_eV": {"covered": {"rev-vdW-DF2": -0.57, "r²SCAN+rVV10": -0.73, "optB88-vdW": -0.68, "RPBE": 0.05, "range": "0.78 eV, 154% of their mean size (0.16 eV without RPBE)", "signs": "differ, but only by RPBE's"}, "clean": {"rev-vdW-DF2": -0.49, "r²SCAN+rVV10": -0.67, "optB88-vdW": -0.54, "RPBE": -0.11}}, "rise_from_the_clean_face_eV": {"rev-vdW-DF2": -0.08, "r²SCAN+rVV10": -0.06, "optB88-vdW": -0.14, "RPBE": 0.16, "range": "0.30 eV, 273% of their mean size (0.08 eV without RPBE)", "signs": "differ, but only by RPBE's"}, "in_rev-vdW-DF2": {"bonded": "Al to 2 Al and 2 Ni; H to 1 Ni", "bonded_on_the_clean_face": "Al to 2 Al and 2 Ni; H to 1 Ni", "bonds_to_the_slab_Å": {"Al1–Ni(s)": [2.34, 2.4], "Al1–Al(s)": [2.8, 2.83], "H6–Ni(s)": [1.55]}, "own_bonds_Å": {"Al1–C2": 1.97, "C2–H3": 1.1, "C2–H4": 1.1, "C2–H5": 1.1, "Al1–H6": 1.88}, "bader_charge_e": 0.52, "bader_charges_e": {"Al1": 1.7, "C2": -0.71, "H3": 0.0, "H4": -0.0, "H5": -0.01, "H6": -0.46}, "work_function_eV": {"the_layer_alone": 3.48, "with_it": 3.48}, "wavenumbers_cm-1": "88 112 119 154 189 240 266 624 625 641 853 1162 1397 1400 1621 2932 3005 3011", "to_the_nearest_spectators_Å": ["H5–H(l) 2.55", "Al1–H(l) 3.42"], "structure_Å": "Al1 0.00 0.00 1.54; C2 0.18 0.05 3.50; H3 -0.54 0.76 3.95; H4 -0.02 -0.94 3.94; H5 1.19 0.36 3.80; H6 -1.57 -1.01 1.31; Al(s) -1.32 1.69 -0.31; Al(s) 1.13 -1.77 -0.32; Ni(s) 1.07 0.78 -0.38; Ni(s) -1.35 -0.90 -0.22; H(l) 1.56 2.87 3.56; H(l) 1.47 -2.88 2.68"}, "notes": ["Some of the clean face's values are from a cell of another width."], "run_times": ["a search for a fragment's layers with the learned potential PET-MAD (274 atoms): 4,321 s on 16 vCPUs (AMD EPYC).", "anneals by molecular dynamics, and relaxations with a learned potential, and not DFT (166 atoms): 145 s on one shared H100.", "relaxations with a learned potential, and not DFT, 2 runs (166 to 172 atoms): 3 to 4 s each on one shared H100.", "rev-vdW-DF2 relaxation of a slab in our DFT code, 8 runs (166 to 172 atoms): 204 to 1,444 s each on 16 vCPUs (AMD EPYC, Intel Xeon).", "rev-vdW-DF2 single point on a slab in our DFT code, with a search for lower electronic states, 4 runs (166 to 172 atoms): 44 to 1,193 s each on 16 vCPUs (AMD EPYC, Intel Xeon).", "a search for a fragment's poses with the learned potential PET-MAD (118 atoms): 450 s on 16 vCPUs (Intel Xeon).", "a search for a fragment's poses among spectators with the learned potential PET-MAD (172 atoms): 1,219 s on 16 vCPUs (Intel Xeon).", "r²SCAN+rVV10 single point on a slab in our DFT code, with a search for lower electronic states, 2 runs (166 to 172 atoms): 416 to 423 s each on 16 vCPUs (Intel Xeon).", "optB88-vdW single point on a slab in our DFT code, with a search for lower electronic states, 2 runs (166 to 172 atoms): 57 to 99 s each on 16 vCPUs (AMD EPYC).", "RPBE single point on a slab in our DFT code, with a search for lower electronic states, 2 runs (166 to 172 atoms): 125 to 280 s each on 16 vCPUs (Intel Xeon).", "rev-vdW-DF2 force constants of an adsorbate by finite differences in our DFT code (172 atoms): 1,472 s on 16 vCPUs (Intel Xeon)."]}